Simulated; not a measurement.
{"formula": "FeThCl6", "space_group": "C2/c", "property": "orbital make-up of the electronic states", "method": {"name": "r²SCAN+U+rVV10 (U = 2.5 eV on Fe), with Löwdin's projections of the states", "program": "our DFT code", "known_error": "In our tests on eleven compounds of Cr to Ni, VASP's U, which acts on other orbitals than our DFT code's, gave the d states 1 to 9 points more of the valence edge, in one made the lowest empty state another band's, and moved the d states' centre up by up to 0.4 eV and the anion's p down by up to 0.6 in the five where those were compared, while another choice of orbitals often changes a share by 10 to 60% of itself."}, "notes": ["Our DFT code projects the states on free atoms' orbitals, made orthogonal by Löwdin's method, and our own script averages over energy, so counts and shares are approximate.", "A shell's centre is the mean energy of the middle 80% of its filled states, over all its element's atoms, and its marks are the means around their 10% and 90% points. Its count includes its share of the bonds, so a formally empty shell has one too.", "Energies are from the valence-band top, and states are counted down to −12 eV, or −17 for Th 6d and Cl 3p. A shell may have gaps between its marks, so its centre is a mean and needn't be a level. Weight in a distant band can pull a mark far out, and the centre too.", "The U lowers the filled states of the shell that it acts on and raises the empty ones, so these figures depend on its size.", "The shares of the highest filled and the lowest empty state are means over any states that are degenerate with them. Those within 0.3 eV can differ, since a flatter band nearby can outweigh that state.", "In reality the 5f states of Th are much changed by spin–orbit coupling and by correlation, which are left out, so their figures are only a rough guide.", "The rest of the states lies in shells that aren't named, such as most elements' outer s, or in no orbital, as between the atoms. Most metals' empty p shells aren't projected on, so their neighbours' counts and shares take in part of that weight.", "The d shell of Th is wide enough to take in part of the neighbours' states, so its weight in the filled states can be too high.", "The f shell of Th is empty in the free atom, so its count is mixed in from other states, and its weight in the filled states depends much on the projection.", "r²SCAN puts the empty f levels of Th too low, so their share of the lowest empty states can be too high.", "These states are calculated without spin–orbit coupling, which would split Th 5f and Th 6d.", "The remaining notes are on the crystal's structure and ground state.", "The crystal's structure is within 0.1 Å of space group P-31c.", "In our tests on five chlorides and bromides, the gap in r²SCAN with a U was up to 1.5 eV too narrow.", "r²SCAN+U+rVV10 can choose the wrong magnetic order, or give one to a crystal that really has none.", "With a U, an order of the d orbitals can distort a crystal far more than it really does."], "caution": "The crystal's structure or ground state is in some doubt; see the notes after the results.", "values": {"filled_shells": {"Fe 3d": {"electrons_per_atom": 6.2, "centre_eV": -3.49, "lower_mark_eV": -5.0, "upper_mark_eV": -0.3}, "Th 6d": {"electrons_per_atom": 2.0, "centre_eV": null, "lower_mark_eV": null, "upper_mark_eV": -1.9}, "Th 5f": {"electrons_per_atom": 0.6, "centre_eV": -1.92, "lower_mark_eV": -3.1, "upper_mark_eV": -1.3}, "Cl 3p": {"electrons_per_atom": 5.4, "centre_eV": -2.35, "lower_mark_eV": -3.8, "upper_mark_eV": -1.3}}, "shares_within_0.3_eV_of_the_valence_band_top_percent": {"Fe 3d": 83, "Cl 3p": 15, "Th 5f": 1, "Th 6d": 1, "the rest": 1}, "shares_within_0.3_eV_of_the_conduction_band_bottom_percent": {"Fe 3d": 81, "Th 5f": 8, "Cl 3p": 5, "Th 6d": 3, "the rest": 3}, "shares_of_the_highest_filled_state_percent": {"Fe 3d": 81, "Cl 3p": 16, "Th 5f": 1, "the rest": 1}, "shares_of_the_lowest_empty_state_percent": {"Fe 3d": 82, "Th 5f": 9, "Cl 3p": 4, "Th 6d": 2, "the rest": 3}}, "structure": {"cell": {"a": 6.602, "b": 11.373, "c": 11.937, "beta": 90.33}, "sites": [["Fe", "4e", 0, 0.0009, 0.25], ["Th", "4e", 0, 0.663, 0.25], ["Cl", "8f", 0.1494, 0.1555, 0.6302], ["Cl", "8f", 0.1533, 0.1546, 0.1291], ["Cl", "8f", 0.1902, 0.4976, 0.6246]], "relaxed_in": "r²SCAN+U+rVV10 (U = 2.5 eV on Fe)", "starting_structure": "a calculated one, made by putting other elements into a structure from the Materials Project or the Crystallography Open Database and relaxing it with the learned potential PET-OMat"}, "ground_state": {"method": "r²SCAN+U+rVV10", "program": "our DFT code", "energy_above_hull_meV_per_atom": 76, "magnetic_order": "antiferromagnetic", "kind_of_order_is_decided_in_this_method": false}, "notes_on_the_results": {"notes": ["Part of Th 6d lies far down, among the s bands, which pull its lower mark down to −14.7 eV, and can pull its centre too, which comes out at −4.99 eV, so neither is given as a value.", "The remaining notes are on the crystal's structure and ground state.", "The crystal's relaxation began in space group P-31c with 16 atoms in the primitive cell, and didn't keep that symmetry.", "The magnetic order is undecided, since the lowest states are too close to rank with confidence.", "The gap depends on the order: in r²SCAN+U+rVV10 and on the same k-points, another state, with a net moment of 4.0 μB per formula unit, has a gap that is 0.05 eV narrower.", "The electrons with a U may settle in several states, and this is the lowest that a search found in this cell."]}, "run_times": {"this_property": ["Our DFT code, r²SCAN+U+rVV10 single point with density of states (16 atoms, 75 k-points, 500-point k-mesh for the density of states, spin-polarised): 4.6 min on 16 vCPUs (Intel Xeon)."]}}